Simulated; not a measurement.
{"formula": "Zn5Se4S", "space_group": "R3m", "property": "point defect", "of": {"defect": "Se on S's site"}, "method": {"name": "HSE06 supercell at one k-point, with the atoms held where r²SCAN left them after a search in PBEsol, and corrected for its size", "program": "VASP 6.6.1, with our DFT code for the band gap and the permittivities, and pydefect 0.10.1 for the correction", "known_error": "This sort of defect wasn't checked systematically, but donors' levels deeper than 0.1 eV were 0.3 eV from measured ones on average, and anion vacancies' 0.5 eV."}, "notes": ["Charges from +2 to −2 were calculated, in a supercell of 70 atoms whose images lie 10.5 Å apart. There, at one mean-value k-point, away from Γ, VASP relaxed 13 defect structures with PBEsol, and then, with r²SCAN, the best at each charge that the defect held. A relaxation stops, often at its first step in the second functional, once it is predicted to gain under 4 meV more in the first or 8 meV in the second, and that gain is counted. One that runs out of steps may have up to 50 meV left. The size correction (after Kumagai and Oba) uses a static permittivity of 9.3 to 9.4 by axis.", "VASP then ran HSE06 on one of the defect's structures and on the perfect cell, with the atoms held. Those are the states that were stable in r²SCAN or might become so, and the hybrid hasn't tested any other charge. The valence-band top is the perfect cell's highest level, moved by r²SCAN's step from its k-point to the true top, and the gap of 2.5 eV is HSE06's by our DFT code.", "An electron that might trap itself beside it wasn't sought. Only the nearest neighbours are listed, so longer bonds may be left out.", "The remaining notes are on the crystal's structure and ground state.", "The gap in r²SCAN is typically 20 to 30% too narrow, by our tests."], "caution": "Some of these results are doubtful; see the notes after them.", "structure": {"cell": {"a": 3.967, "c": 48.6}, "sites": [["Zn", "3a", 0, 0, 0], ["Zn", "3a", 0, 0, 0.1978], ["Zn", "3a", 0, 0, 0.3956], ["Zn", "3a", 0, 0, 0.5988], ["Zn", "3a", 0, 0, 0.7968], ["Se", "3a", 0, 0, 0.1474], ["Se", "3a", 0, 0, 0.5484], ["Se", "3a", 0, 0, 0.7464], ["Se", "3a", 0, 0, 0.9495], ["S", "3a", 0, 0, 0.3476]], "relaxed_in": "r²SCAN", "starting_structure": "a calculated one from the Materials Project"}, "values": {"host_band_gap_eV": 2.45, "stable_charges": [0], "transition_levels": []}, "ground_state": {"method": "r²SCAN", "program": "our DFT code", "energy_above_hull_meV_per_atom": 8, "magnetic_order": "none"}, "repeats": [{"of": "the study of a defect in HSE06", "report": ["Our DFT code repeated one HSE06 run for each charge that counts, on the structure that was picked from VASP's runs, with its own PAW files. Counting from the valence-band top, it has no level in the gap. VASP's values are in brackets. The gap, the step from the supercell's k-point to the true valence-band top and the permittivity weren't repeated. Our DFT code's orbitals weren't examined, so VASP's runs decide which states count.", "VASP finds no donor level, and the states that our DFT code repeated give none. VASP finds no acceptor level, and the states that our DFT code repeated give none."], "run_times": {"this_calculation": ["Our DFT code, HSE06 single point, 2 runs (70 atoms, 1 k-point): 1.8 to 2.0 min each on 16 vCPUs (AMD EPYC).", "Our DFT code, r²SCAN single point with band energies (10 atoms, 100 k-points, bands at 26 k-points): 17 s on 4 vCPUs (AMD EPYC).", "Together these used 63 vCPU-minutes."]}}], "notes_on_the_results": {"notes": ["The defect is neutral at every Fermi level, with no level found in the gap. No positive state was found to be stable in the gap. No negative state was found to be stable in the gap.", "Counting from the valence-band top, the study from r²SCAN's energies, in the same gap, has no level in the gap.", "At a charge of 0, it has 4 Zn at 2.43 to 2.48 Å, where S had 4 Zn at 2.33 to 2.39 Å.", "HSE06 often makes so wide a gap too narrow, by a few tenths of an eV or, in the widest, by over 2 eV, so levels may lie further from one edge or both than is given, and one just inside the true gap may be missed."]}, "run_times": {"this_property": ["Our DFT code, r²SCAN single point (10 atoms, 49 k-points): 9 s on 4 vCPUs (AMD EPYC).", "Our DFT code, HSE06 single point (10 atoms, 49 k-points): 25 s on 16 vCPUs (AMD EPYC).", "Our DFT code, r²SCAN single point with band energies (10 atoms, 100 k-points, bands at 4 k-points): 13 s on 4 vCPUs (AMD EPYC).", "Our DFT code, r²SCAN DFPT Γ-point phonons, permittivity and Born charges with their ground state (10 atoms, 100 k-points, further k-points of its own for the field's response): 76 s on 16 vCPUs (AMD EPYC).", "pydefect, finite-size charge corrections, 12 runs: 2 to 3 s each on 4 vCPUs (AMD EPYC), summing to 26 s.", "Its runs, timed or not, include those on the perfect crystal, and the semilocal search for the defect's structures."]}}